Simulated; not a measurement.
{"fragment": "H", "formula": "H", "face": "CsCl-type RuSi(110)", "about": "Part of a network of reactions for the thermal atomic layer deposition of RuSi on itself. The slab was cut from the crystal at rev-vdW-DF2's lattice (a = 2.931 Å), and is 6.3 Å thick, with its lowest 50% of atoms held and Ru and Si outermost. In rev-vdW-DF2 it had the lowest surface energy of 8 endings of 5 low-index faces that aren't polar, each in its smallest cell, at chemical potentials midway between those of the film's equilibria with its two neighbouring solids. In rev-vdW-DF2's tests of this slab with Cl, CO and an adatom, a finer k-mesh than the energies' moved an energy of adsorption by up to 0.03 eV (1.5%), a wider cell (where the site was the same) by 0.02 eV (1.1%), and more held layers by 0.04 eV (2.2%), where the percentages are of those energies' mean size. The film is taken to be this form of the crystal, though it may grow in another, or be amorphous.", "method": "Plane-wave PAW DFT. rev-vdW-DF2 made the structures and vibrations, from starts that learned potentials proposed, and r²SCAN+rVV10, optB88-vdW and RPBE are single points on those structures. optB88-vdW is close kin to rev-vdW-DF2, so their agreement shows little, and RPBE has no dispersion, so it binds large fragments too weakly. A star marks what is adsorbed. Each fragment is alone in its cell on a clean face, where a film that grows is crowded and rough. Energies are electronic, with no zero-point energy unless they say so. The slab is Ru32Si32, with its lowest 32 atoms held, in a cell of 0.97 nm² by 20 Å, with a dipole correction. Its k-mesh is 2×2 shifted for structures and 3×3 for energies, which are extrapolated from a Gaussian smearing of 0.2 eV. Each energy had a search for lower electronic states. rev-vdW-DF2's also tested for a magnet, and the other methods have spin only where it found one. Free molecules and solids were relaxed in rev-vdW-DF2 too, in cells and meshes of their own, and each method has one cutoff for them and the slab. Atoms count as bonded within 1.22 times the sum of their covalent radii plus 0.1 Å, and hollows of different stacking aren't told apart. Wavenumbers are with the slab held still, so by the reduced mass the stretch of a bond to one of its atoms is too low, by up to about half where that atom is much the lighter.", "search": "The learned potential PET-MAD relaxed 32 starts, which were made by docking it at random sites. Another learned potential relaxed 48 more starts. DFT relaxed 2 of the proposed structures.", "known_errors": ["Against 9 binding energies of H, O and small molecules on Ru, Rh and Ir, derived from measurements, the mean absolute error was 0.33 eV (29% of the mean size) in rev-vdW-DF2, 0.49 (43%) in r²SCAN+rVV10, 0.33 (29%) in optB88-vdW and 0.29 (25%) in RPBE. In rev-vdW-DF2, all of them were too strong. RPBE's error is mostly that of NH₃ and two alkanes, which it binds too weakly or not at all. In rev-vdW-DF2, 7 differences between them of over 0.2 eV (0.61 on average) were 25% off, and 100% had the right sign. So rev-vdW-DF2 missed our pass mark (0.2 eV and 25%, with differences under 50% off and 85% right in sign). Trends between faces are barely tested. No measured case had a halogen, a precursor or a large ligand, or was on Mo or a compound.", "A random 75 early fragments were searched again, about three times as hard and from another seed. In rev-vdW-DF2 that found a state over 0.1 eV lower (3% of a mean formation energy) in 6 of them, by at most 0.8 eV. The larger ones among them had had about 50 to 65 starts on PET-MAD, where later ones have 112."], "formation_energy_eV": {"reaction": "0.5 H2(g) → H*", "rev-vdW-DF2": -0.22, "r²SCAN+rVV10": -0.28, "optB88-vdW": -0.19, "RPBE": -0.09, "range": "0.19 eV, 97% of their mean size (0.09 eV without RPBE)", "signs": "agree"}, "in_rev-vdW-DF2": {"bonded": "H to 1 Ru", "bonds_to_the_slab_Å": {"H1–Ru(s)": [1.64]}, "bader_charge_e": -0.15, "work_function_eV": {"clean": 5.14, "with_it": 5.17}, "d_band_centre_of_the_bonded_atoms_when_clean_eV": -1.33, "largest_move_of_a_slab_atom_Å": 0.06, "wavenumbers_cm-1": "268 442 1854", "poses_and_their_eV_above_it_on_the_structures_mesh": [["H to 1 Ru", 0.0], ["H to 2 Ru", 0.2]], "structure_Å": "H1 0.00 0.00 1.55; Ru(s) 0.00 0.00 -0.09"}, "run_times": ["a search for a fragment's poses with the learned potential PET-MAD (65 atoms): 61 s on 16 vCPUs (AMD EPYC).", "relaxations with a learned potential, and not DFT (65 atoms): 4 s on one shared H100.", "rev-vdW-DF2 relaxation of a slab, 3 runs (64 to 65 atoms): 22 to 41 s each on 16 vCPUs (AMD EPYC).", "rev-vdW-DF2 single point on a slab, with a search for lower electronic states, 3 runs (64 to 65 atoms): 17 to 189 s each on 16 vCPUs (AMD EPYC).", "r²SCAN+rVV10 single point on a slab, with a search for lower electronic states, 2 runs (64 to 65 atoms): 87 to 117 s each on 16 vCPUs (AMD EPYC, Intel Xeon).", "optB88-vdW single point on a slab, with a search for lower electronic states, 2 runs (64 to 65 atoms): 28 s each on 16 vCPUs (AMD EPYC).", "RPBE single point on a slab, with a search for lower electronic states, 2 runs (64 to 65 atoms): 24 to 28 s each on 16 vCPUs (AMD EPYC).", "rev-vdW-DF2 force constants of an adsorbate by finite differences in the DFT code (65 atoms): 70 s on 16 vCPUs (Intel Xeon)."]}